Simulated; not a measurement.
{"formula": "SbO(AsO4)", "space_group": "P2_12_12_1", "property": "vacancy", "of": {"defect": "As vacancy", "charge": 0}, "method": {"name": "r²SCAN supercell, relaxed in a fixed cell", "program": "dft", "known_error": "In 25 pure metals the vacancy's energy was 0.3 eV from the measured one on average and up to 1.1 eV off, and five vacancies other than O's in compounds with a gap were 0.2 to 1.1 eV too low; no alloy or metallic compound was checked, and of magnetic compounds only two oxides, whose O vacancies were 0.3 and 0.9 eV too high."}, "notes": ["It is in a supercell of 84 atoms that repeats every 10.1 Å.", "In the compound the chemical potential of As is at most its element's, and wherever it is lower, the vacancy costs less by as much.", "Only the neutral defect was calculated, though in a crystal with a gap a charged one may cost less.", "The values leave out spin–orbit coupling.", "The remaining notes are on the crystal's structure and ground state.", "The gap in r²SCAN is typically 20 to 30% too narrow, by our tests."], "caution": "Some of these results are doubtful; see the notes after them.", "structure": {"cell": {"a": 4.923, "b": 8.789, "c": 9.215}, "sites": [["Sb", "4a", 0.1171, 0.152, 0.3972], ["As", "4a", 0.1069, 0.5291, 0.7879], ["O", "4a", 0.0503, 0.5011, 0.9675], ["O", "4a", 0.0797, 0.8243, 0.0283], ["O", "4a", 0.1778, 0.6123, 0.2454], ["O", "4a", 0.1869, 0.0201, 0.8061], ["O", "4a", 0.2226, 0.706, 0.7494]], "relaxed_in": "r²SCAN", "starting_structure": "a calculated one from the Materials Project"}, "values": {"formation_energy_with_its_atom_put_in_its_element_eV": 9.44, "the_same_with_no_atom_moved_eV": 12.49, "element_as": "black As (space group Cmce, not its usual form)", "change_of_net_moment_muB": 1.0}, "ground_state": {"method": "r²SCAN", "program": "dft", "energy_above_hull_meV_per_atom": 0, "magnetic_order": "none"}, "notes_on_the_results": {"notes": ["Those differ slightly, which adds to the error of any difference between the runs, and can by itself fail a check.", "Relaxing moves the nearest atoms: 4 O by 0.11 to 0.30 Å inwards. That counts only the distance from the site, and the whole move is up to 1.24 Å. The distances that shorten by 0.4 Å or more, to under 3.6 Å, are 1 O–O from 2.80 to 1.30 Å, 1 O–O from 2.83 to 1.45 Å, 1 O–Sb from 3.69 to 2.78 Å, 1 O–Sb from 3.52 to 2.80 Å, 1 O–Sb from 4.32 to 3.05 Å, 1 O–Sb from 3.73 to 3.09 Å and 4 more, which may include new bonds.", "The crystal's gap in r²SCAN is 2.82 eV, and the vacancy leaves 7.0 electrons in it, about 0.8 eV above the valence band (from 0.3 to 1.1 eV in this cell). Its empty levels lie down to about 0.2 eV under the conduction band.", "A learned potential (PET-OMat) gave DFT its first guess. It also pushed the atoms around this vacancy to look for other minima, and the lowest that it reached in that way led DFT to a higher form. Ten further starting structures for DFT had a new bond or two between the vacancy's anions, or one anion moved into the empty site. One of the first kind gave the lowest form. Also relaxed: the same site from a starting structure with an anion in the empty site, 0.28 eV higher (its largest move is O's 1.62 Å, its shortest new contact is O–O at 1.40 Å and its highest filled level lies about 1.3 eV above the valence band); the same site from a pushed guess, 0.33 eV higher (its largest move is O's 1.81 Å, its shortest new contact is O–O at 1.37 Å and its highest filled level lies about 1.6 eV above the valence band); the same site from a starting structure with an anion in the empty site, 0.42 eV higher (its largest move is O's 1.96 Å, its shortest new contact is O–O at 1.42 Å and its highest filled level lies about 1.2 eV above the valence band); the same site from a starting structure with bonded anions, 0.44 eV higher; the same site from a starting structure with an anion in the empty site, 0.51 eV higher; the same site from a starting structure with an anion in the empty site, 0.60 eV higher; the same site from a starting structure with bonded anions, 0.98 eV higher.", "The remaining notes are on the crystal's structure and ground state.", "Only estimates put some other structures of this formula higher, so one may still be lower. They rest partly on a stored DFT result in the DFT code's r²SCAN+rVV10, shifted by a fit to the scale of the DFT code's r²SCAN, and partly on a structure that a learned potential relaxed, and DFT didn't."]}, "run_times": {"this_property": ["The learned potential PET-OMat, relaxations of a supercell with a vacancy (83 atoms, 1 defect position): 3.5 min on 16 vCPUs (AMD EPYC).", "r²SCAN relaxation in a fixed cell, 25 runs (6 k-points): from 30 s (83 atoms, 8 steps) to 2.5 min (83 atoms, spin-polarised, 11 steps) on 16 vCPUs (AMD EPYC), summing to 34 min.", "r²SCAN single point, 26 runs (83 atoms, spin-polarised): from 33 s (6 k-points) to 84 s (18 k-points) on 16 vCPUs (AMD EPYC), summing to 20 min.", "r²SCAN single point, 2 runs (28 atoms): 22 s (18 k-points) and 53 s (54 k-points) on 4 vCPUs (AMD EPYC).", "r²SCAN single point (83 atoms, 6 k-points, spin-polarised): 3.3 min on 16 vCPUs (AMD EPYC).", "Together these used 16 vCPU-hours.", "Its runs, timed or not, include those on the perfect crystal, but not any shared ones behind its element's energy."]}}